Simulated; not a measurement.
{"formula": "RbClO4", "space_group": "Pnma", "property": "infrared spectrum", "method": {"name": "r²SCAN, from the harmonic vibrations at Γ and the Born charges", "program": "dft", "known_error": "In our tests of r²SCAN on 200 measured infrared and Raman lines of 41 crystals, half of the frequencies were within 1.6% and nine in ten within 7%, soft ones worst, but no intensity was compared with a measurement."}, "notes": ["By symmetry, the optical modes are 11Ag + 7B1g + 11B2g + 7B3g, seen in Raman spectra alone; 10B1u + 6B2u + 10B3u, seen in infrared spectra alone; and 7Au, seen in neither.", "Only a few kinds of bond are examined in naming a mode's motion, so it may also stretch others.", "The lines are at their harmonic, transverse frequencies. Stability away from Γ wasn't calculated. Intensities are areas, averaged over directions and for a mole of the formula as it's written. A relative one has the largest as 100, and is null where symmetry forbids the line. Brackets give the direction of the field that is absorbed. Only the main shares of the kinetic energy are given.", "The remaining notes are on the crystal's structure and ground state.", "The gap in r²SCAN is typically 20 to 30% too narrow, by our tests."], "caution": "Some of these results are doubtful; see the notes after them.", "structure": {"cell": {"a": 9.263, "b": 5.772, "c": 7.482}, "sites": [["Rb", "4c", 0.182, 0.25, 0.1608], ["Cl", "4c", 0.0685, 0.25, 0.6901], ["O", "4c", 0.1859, 0.25, 0.5623], ["O", "4c", 0.4312, 0.25, 0.9005], ["O", "8d", 0.0799, 0.0455, 0.8028]], "relaxed_in": "r²SCAN", "starting_structure": "a measured one from the Crystallography Open Database"}, "values": {"infrared_active_lines": 26, "strongest_line_cm-1": 1080, "its_intensity_km_per_mol": 638, "total_intensity_km_per_mol": 2069, "highest_polar_longitudinal_frequency_cm-1": 1194, "lines": [{"frequency_cm-1": 35, "symmetry": "Au", "relative_intensity": null, "raman_active": false, "kinetic_energy": "O 54%, Rb 31%"}, {"frequency_cm-1": 44, "symmetry": "Ag", "relative_intensity": null, "raman_active": true, "kinetic_energy": "O 46%, Rb 34%, Cl 20%", "motion": "shifts ClO₄ groups"}, {"frequency_cm-1": 44, "symmetry": "B3g", "relative_intensity": null, "raman_active": true, "kinetic_energy": "Rb 63%, O 33%"}, {"frequency_cm-1": 49, "symmetry": "B3u (∥ a)", "relative_intensity": 1, "raman_active": false, "kinetic_energy": "O 78%", "motion": "turns ClO₄ groups"}, {"frequency_cm-1": 51, "symmetry": "Ag", "relative_intensity": null, "raman_active": true, "kinetic_energy": "Rb 72%, O 22%"}, {"frequency_cm-1": 51, "symmetry": "B1g", "relative_intensity": null, "raman_active": true, "kinetic_energy": "Rb 69%, O 20%"}, {"frequency_cm-1": 56, "symmetry": "B2g", "relative_intensity": null, "raman_active": true, "kinetic_energy": "Rb 60%, O 24%, Cl 15%"}, {"frequency_cm-1": 58, "symmetry": "B2u (∥ b)", "relative_intensity": 3, "raman_active": false, "kinetic_energy": "O 62%, Rb 30%"}, {"frequency_cm-1": 62, "symmetry": "B3u (∥ a)", "relative_intensity": 0, "raman_active": false, "kinetic_energy": "Rb 55%, O 29%, Cl 16%"}, {"frequency_cm-1": 65, "symmetry": "B1u (∥ c)", "relative_intensity": 2, "raman_active": false, "kinetic_energy": "O 61%, Rb 26%"}, {"frequency_cm-1": 66, "symmetry": "Au", "relative_intensity": null, "raman_active": false, "kinetic_energy": "Rb 53%, O 35%"}, {"frequency_cm-1": 68, "symmetry": "Ag", "relative_intensity": null, "raman_active": true, "kinetic_energy": "O 58%, Rb 38%"}, {"frequency_cm-1": 79, "symmetry": "B2g", "relative_intensity": null, "raman_active": true, "kinetic_energy": "O 75%, Cl 25%", "motion": "shifts ClO₄ groups"}, {"frequency_cm-1": 83, "symmetry": "B1g", "relative_intensity": null, "raman_active": true, "kinetic_energy": "O 81%", "motion": "turns ClO₄ groups"}, {"frequency_cm-1": 84, "symmetry": "B3g", "relative_intensity": null, "raman_active": true, "kinetic_energy": "O 54%, Rb 25%, Cl 22%", "motion": "shifts ClO₄ groups"}, {"frequency_cm-1": 88, "symmetry": "B1u (∥ c)", "relative_intensity": 0, "raman_active": false, "kinetic_energy": "Rb 71%, O 20%"}, {"frequency_cm-1": 97, "symmetry": "Ag", "relative_intensity": null, "raman_active": true, "kinetic_energy": "O 49%, Cl 27%, Rb 24%", "motion": "shifts ClO₄ groups"}, {"frequency_cm-1": 97, "symmetry": "B1u (∥ c)", "relative_intensity": 2, "raman_active": false, "kinetic_energy": "Rb 45%, O 34%, Cl 20%"}, {"frequency_cm-1": 97, "symmetry": "B3u (∥ a)", "relative_intensity": 0, "raman_active": false, "kinetic_energy": "Rb 51%, O 35%"}, {"frequency_cm-1": 99, "symmetry": "B3g", "relative_intensity": null, "raman_active": true, "kinetic_energy": "O 86%", "motion": "turns ClO₄ groups"}, {"frequency_cm-1": 100, "symmetry": "B2g", "relative_intensity": null, "raman_active": true, "kinetic_energy": "Rb 68%, O 22%"}, {"frequency_cm-1": 102, "symmetry": "B1g", "relative_intensity": null, "raman_active": true, "kinetic_energy": "O 71%, Rb 18%"}, {"frequency_cm-1": 106, "symmetry": "Au", "relative_intensity": null, "raman_active": false, "kinetic_energy": "O 91%", "motion": "turns ClO₄ groups"}, {"frequency_cm-1": 107, "symmetry": "B2g", "relative_intensity": null, "raman_active": true, "kinetic_energy": "Rb 68%, O 22%"}, {"frequency_cm-1": 113, "symmetry": "B3g", "relative_intensity": null, "raman_active": true, "kinetic_energy": "O 92%", "motion": "turns ClO₄ groups"}, {"frequency_cm-1": 114, "symmetry": "B2u (∥ b)", "relative_intensity": 0, "raman_active": false, "kinetic_energy": "O 90%", "motion": "turns ClO₄ groups"}, {"frequency_cm-1": 115, "symmetry": "B1g", "relative_intensity": null, "raman_active": true, "kinetic_energy": "O 93%", "motion": "turns ClO₄ groups"}, {"frequency_cm-1": 115, "symmetry": "Au", "relative_intensity": null, "raman_active": false, "kinetic_energy": "O 85%", "motion": "turns ClO₄ groups"}, {"frequency_cm-1": 118, "symmetry": "B2g", "relative_intensity": null, "raman_active": true, "kinetic_energy": "O 85%", "motion": "turns ClO₄ groups"}, {"frequency_cm-1": 119, "symmetry": "B2u (∥ b)", "relative_intensity": 2, "raman_active": false, "kinetic_energy": "O 78%, Rb 17%", "motion": "turns ClO₄ groups"}, {"frequency_cm-1": 124, "symmetry": "B3u (∥ a)", "relative_intensity": 4, "raman_active": false, "kinetic_energy": "O 53%, Rb 35%"}, {"frequency_cm-1": 126, "symmetry": "Ag", "relative_intensity": null, "raman_active": true, "kinetic_energy": "O 55%, Rb 32%"}, {"frequency_cm-1": 126, "symmetry": "B1u (∥ c)", "relative_intensity": 1, "raman_active": false, "kinetic_energy": "O 78%", "motion": "turns ClO₄ groups"}, {"frequency_cm-1": 456, "symmetry": "B2g", "relative_intensity": null, "raman_active": true, "kinetic_energy": "O 100%", "motion": "bends ClO₄ groups"}, {"frequency_cm-1": 457, "symmetry": "Ag", "relative_intensity": null, "raman_active": true, "kinetic_energy": "O 100%", "motion": "bends ClO₄ groups"}, {"frequency_cm-1": 458, "symmetry": "B1u (∥ c)", "relative_intensity": 0, "raman_active": false, "kinetic_energy": "O 100%", "motion": "bends ClO₄ groups"}, {"frequency_cm-1": 459, "symmetry": "B1g", "relative_intensity": null, "raman_active": true, "kinetic_energy": "O 100%", "motion": "bends ClO₄ groups"}, {"frequency_cm-1": 459, "symmetry": "B3g", "relative_intensity": null, "raman_active": true, "kinetic_energy": "O 100%", "motion": "bends ClO₄ groups"}, {"frequency_cm-1": 460, "symmetry": "B2u (∥ b)", "relative_intensity": 0, "raman_active": false, "kinetic_energy": "O 100%", "motion": "bends ClO₄ groups"}, {"frequency_cm-1": 461, "symmetry": "Au", "relative_intensity": null, "raman_active": false, "kinetic_energy": "O 100%", "motion": "bends ClO₄ groups"}, {"frequency_cm-1": 462, "symmetry": "B3u (∥ a)", "relative_intensity": 0, "raman_active": false, "kinetic_energy": "O 100%", "motion": "bends ClO₄ groups"}, {"frequency_cm-1": 614, "symmetry": "Au", "relative_intensity": null, "raman_active": false, "kinetic_energy": "O 79%, Cl 21%", "motion": "bends ClO₄ groups"}, {"frequency_cm-1": 614, "symmetry": "B2u (∥ b)", "relative_intensity": 7, "raman_active": false, "kinetic_energy": "O 79%, Cl 21%", "motion": "bends ClO₄ groups"}, {"frequency_cm-1": 617, "symmetry": "B3u (∥ a)", "relative_intensity": 0, "raman_active": false, "kinetic_energy": "O 79%, Cl 21%", "motion": "bends ClO₄ groups"}, {"frequency_cm-1": 618, "symmetry": "B1u (∥ c)", "relative_intensity": 7, "raman_active": false, "kinetic_energy": "O 79%, Cl 21%", "motion": "bends ClO₄ groups"}, {"frequency_cm-1": 618, "symmetry": "B3g", "relative_intensity": null, "raman_active": true, "kinetic_energy": "O 80%, Cl 20%", "motion": "bends ClO₄ groups"}, {"frequency_cm-1": 618, "symmetry": "Ag", "relative_intensity": null, "raman_active": true, "kinetic_energy": "O 79%, Cl 21%", "motion": "bends ClO₄ groups"}, {"frequency_cm-1": 619, "symmetry": "B1g", "relative_intensity": null, "raman_active": true, "kinetic_energy": "O 80%, Cl 20%", "motion": "bends ClO₄ groups"}, {"frequency_cm-1": 623, "symmetry": "B2g", "relative_intensity": null, "raman_active": true, "kinetic_energy": "O 81%, Cl 19%", "motion": "bends ClO₄ groups"}, {"frequency_cm-1": 625, "symmetry": "B3u (∥ a)", "relative_intensity": 8, "raman_active": false, "kinetic_energy": "O 79%, Cl 21%", "motion": "bends ClO₄ groups"}, {"frequency_cm-1": 626, "symmetry": "Ag", "relative_intensity": null, "raman_active": true, "kinetic_energy": "O 79%, Cl 21%", "motion": "bends ClO₄ groups"}, {"frequency_cm-1": 631, "symmetry": "B2g", "relative_intensity": null, "raman_active": true, "kinetic_energy": "O 81%, Cl 19%", "motion": "bends ClO₄ groups"}, {"frequency_cm-1": 633, "symmetry": "B1u (∥ c)", "relative_intensity": 0, "raman_active": false, "kinetic_energy": "O 82%, Cl 18%", "motion": "bends ClO₄ groups"}, {"frequency_cm-1": 947, "symmetry": "B3u (∥ a)", "relative_intensity": 0, "raman_active": false, "kinetic_energy": "O 100%", "motion": "stretches Cl–O symmetrically"}, {"frequency_cm-1": 947, "symmetry": "B1u (∥ c)", "relative_intensity": 0, "raman_active": false, "kinetic_energy": "O 100%", "motion": "stretches Cl–O symmetrically"}, {"frequency_cm-1": 947, "symmetry": "Ag", "relative_intensity": null, "raman_active": true, "kinetic_energy": "O 100%", "motion": "stretches Cl–O symmetrically"}, {"frequency_cm-1": 947, "symmetry": "B2g", "relative_intensity": null, "raman_active": true, "kinetic_energy": "O 100%", "motion": "stretches Cl–O symmetrically"}, {"frequency_cm-1": 1080, "symmetry": "Au", "relative_intensity": null, "raman_active": false, "kinetic_energy": "O 56%, Cl 44%", "motion": "stretches Cl–O antisymmetrically"}, {"frequency_cm-1": 1080, "symmetry": "B2u (∥ b)", "relative_intensity": 100, "raman_active": false, "kinetic_energy": "O 56%, Cl 44%", "motion": "stretches Cl–O antisymmetrically"}, {"frequency_cm-1": 1095, "symmetry": "B1g", "relative_intensity": null, "raman_active": true, "kinetic_energy": "O 56%, Cl 44%", "motion": "stretches Cl–O antisymmetrically"}, {"frequency_cm-1": 1095, "symmetry": "B3g", "relative_intensity": null, "raman_active": true, "kinetic_energy": "O 56%, Cl 44%", "motion": "stretches Cl–O antisymmetrically"}, {"frequency_cm-1": 1101, "symmetry": "Ag", "relative_intensity": null, "raman_active": true, "kinetic_energy": "O 57%, Cl 43%", "motion": "stretches Cl–O antisymmetrically"}, {"frequency_cm-1": 1102, "symmetry": "B1u (∥ c)", "relative_intensity": 92, "raman_active": false, "kinetic_energy": "O 56%, Cl 44%", "motion": "stretches Cl–O antisymmetrically"}, {"frequency_cm-1": 1110, "symmetry": "B3u (∥ a)", "relative_intensity": 0, "raman_active": false, "kinetic_energy": "O 57%, Cl 43%", "motion": "stretches Cl–O antisymmetrically"}, {"frequency_cm-1": 1131, "symmetry": "Ag", "relative_intensity": null, "raman_active": true, "kinetic_energy": "O 56%, Cl 44%", "motion": "stretches Cl–O antisymmetrically"}, {"frequency_cm-1": 1132, "symmetry": "B2g", "relative_intensity": null, "raman_active": true, "kinetic_energy": "O 56%, Cl 44%", "motion": "stretches Cl–O antisymmetrically"}, {"frequency_cm-1": 1136, "symmetry": "B3u (∥ a)", "relative_intensity": 90, "raman_active": false, "kinetic_energy": "O 57%, Cl 43%", "motion": "stretches Cl–O antisymmetrically"}, {"frequency_cm-1": 1151, "symmetry": "B2g", "relative_intensity": null, "raman_active": true, "kinetic_energy": "O 55%, Cl 45%", "motion": "stretches Cl–O antisymmetrically"}, {"frequency_cm-1": 1186, "symmetry": "B1u (∥ c)", "relative_intensity": 1, "raman_active": false, "kinetic_energy": "O 55%, Cl 45%", "motion": "stretches Cl–O antisymmetrically"}]}, "ground_state": {"method": "r²SCAN", "program": "dft", "energy_above_hull_meV_per_atom": 19, "magnetic_order": "none"}, "notes_on_the_results": {"notes": ["The second strongest line, at 1102 cm⁻¹, is 92% as strong as the strongest, so a small error could make them change places.", "The Born charges, as means over directions and each element's atoms, are 1.28 for Rb, 3.24 for Cl and −1.13 for O. A line's dipole needn't follow from the mean Born charges, since their principal values run from −1.92 to −0.67 for O."]}, "run_times": {"this_property": ["r²SCAN DFPT Γ-point phonons, permittivity and Born charges with their ground state (24 atoms, 24 k-points, further k-points of its own for the field's response): 58 s on 16 vCPUs (AMD EPYC)."]}}